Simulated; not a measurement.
{"formula": "Tl3Mg2MnCl9", "space_group": "P-3m1", "property": "orbital make-up of the electronic states", "method": {"name": "r²SCAN+U+rVV10 (U = 1.7 eV on Mn), with Löwdin's projections of the states", "program": "our DFT code", "known_error": "In our tests on eleven compounds of Cr to Ni, VASP's U, which acts on other orbitals than our DFT code's, gave the d states 1 to 9 points more of the valence edge, in one made the lowest empty state another band's, and moved the d states' centre up by up to 0.4 eV and the anion's p down by up to 0.6 in the five where those were compared, while another choice of orbitals often changes a share by 10 to 60% of itself."}, "notes": ["Our DFT code projects the states on free atoms' orbitals, made orthogonal by Löwdin's method, and our own script averages over energy, so counts and shares are approximate.", "A shell's centre is the mean energy of the middle 80% of its filled states, over all its element's atoms, and its marks are the means around their 10% and 90% points. Its count includes its share of the bonds, so a formally empty shell has one too.", "Energies are from the valence-band top, and states are counted down to −12 eV, or −17 for Tl 6s, Tl 6p and Cl 3p. A shell may have gaps between its marks, so its centre is a mean and needn't be a level. Weight in a distant band can pull a mark far out, and the centre too.", "The U lowers the filled states of the shell that it acts on and raises the empty ones, so these figures depend on its size.", "The shares of the highest filled and the lowest empty state are means over any states that are degenerate with them. Those within 0.3 eV can differ, since a flatter band nearby can outweigh that state.", "The rest of the states lies in shells that aren't named, such as most elements' outer s, or in no orbital, as between the atoms. Most metals' empty p shells aren't projected on, so their neighbours' counts and shares take in part of that weight.", "These states are calculated without spin–orbit coupling, which would split Tl 6p.", "The remaining notes are on the crystal's structure and ground state.", "In our tests on five chlorides and bromides, the gap in r²SCAN with a U was up to 1.5 eV too narrow.", "With spin–orbit coupling a gap in r²SCAN+U+rVV10 is usually too narrow, so it needn't be nearer the real one than the gap without.", "r²SCAN+U+rVV10 can choose the wrong magnetic order, or give one to a crystal that really has none."], "caution": "The crystal's structure or ground state is in some doubt; see the notes after the results.", "structure": {"cell": {"a": 7.014, "c": 8.591}, "sites": [["Tl", "1a", 0, 0, 0], ["Tl", "2d", "1/3", "2/3", 0.3347], ["Mg", "2d", "1/3", "2/3", 0.8356], ["Mn", "1b", 0, 0, 0.5], ["Cl", "3e", 0.5, 0, 0], ["Cl", "6i", 0.1679, 0.8321, 0.6684]], "relaxed_in": "r²SCAN+U+rVV10 (U = 1.7 eV on Mn)", "starting_structure": "a calculated one from the Alexandria database"}, "values": {"filled_shells": {"Tl 6s": {"electrons_per_atom": 2.0, "centre_eV": -3.03, "lower_mark_eV": -4.3, "upper_mark_eV": -0.8}, "Tl 6p": {"electrons_per_atom": 0.7, "centre_eV": null, "lower_mark_eV": null, "upper_mark_eV": -1.3}, "Mn 3d": {"electrons_per_atom": 5.2, "centre_eV": -2.53, "lower_mark_eV": -4.1, "upper_mark_eV": -0.4}, "Cl 3p": {"electrons_per_atom": 5.6, "centre_eV": -1.96, "lower_mark_eV": -3.9, "upper_mark_eV": -0.8}}, "shares_within_0.3_eV_of_the_valence_band_top_percent": {"Cl 3p": 60, "Mn 3d": 36, "the rest": 3}, "shares_within_0.3_eV_of_the_conduction_band_bottom_percent": {"Tl 6p": 86, "Cl 3p": 3, "Mn 3d": 1, "the rest": 11}, "shares_of_the_highest_filled_state_percent": {"Cl 3p": 62, "Mn 3d": 36, "the rest": 2}, "shares_of_the_lowest_empty_state_percent": {"Tl 6p": 88, "Cl 3p": 1, "the rest": 11}}, "ground_state": {"method": "r²SCAN+U+rVV10", "program": "our DFT code", "energy_above_hull_meV_per_atom": 16, "magnetic_order": "antiferromagnetic"}, "notes_on_the_results": {"notes": ["Part of Tl 6p lies far down, among the s bands, which pull its lower mark down to −14.5 eV, and can pull its centre too, which comes out at −4.80 eV, so neither is given as a value.", "The remaining notes are on the crystal's structure and ground state.", "The spins lie 7.0 Å or more apart and hardly couple, so they would be paramagnetic at all but the lowest temperatures.", "The ground state's band edges weren't searched for again with spin–orbit coupling, so its gap with that may be too wide."]}, "run_times": {"this_property": ["Our DFT code, r²SCAN+U+rVV10 single point with density of states (30 atoms, 4×4×4 k-mesh, 9×9×9 k-mesh for the density of states, spin-polarised): 7.8 min on 16 vCPUs (Intel Xeon)."]}}